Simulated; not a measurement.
{"series": "Permittivity and gap: rutile TiO₂ with n times 1 Y for Ti and 1 interstitial Li, in the lowest arrangement found, stress-free", "what_changes": "the share", "about": "These values are gathered from the members' own records, and the series may have further members that aren't given here. A pair of members is compared in the methods that have both. The methods disagree on it if two put it in opposite orders, each by more than any stated margin, and it's otherwise too close to tell if one is within that margin. Signs are counted likewise. A percentage is null where the mean size is within the margin. Agreement between methods doesn't show that they're right.", "quantities": [{"quantity": "1000 over the mean static permittivity", "methods_and_checks": [{"for": ["n = 0"], "about": "DFT in VASP at 0 K, in small ordered cells, from structures that the learned potential PET-MAD proposed. Each functional has its own relaxations. A ferroelectric cell's permittivity is that of one frozen domain. So a dopant or strain that makes it more polar can lower it here, and yet raise it at room temperature, by bringing the Curie point nearer. No such permittivity has a check against measurements. Of the checks against measurements that bear on such cells, r²SCAN+rVV10 passed 1 and missed 2, as the members' records say. Undoped rutile TiO₂ is much too soft here. Its permittivity in r²SCAN+rVV10 is about 270 along a and 440 along c, against a measured 90 and 167 at room temperature, and 115 and 251 at 4 K (Samara and Peercy). So it probably turns polar too readily with strain or dopants. In PBEsol even the stress-free crystal distorts, by its vibration at (½, ½, ¼), which the real one doesn't."}, {"for": ["n = 1 in 16 formula units, Ti₁₅YLiO₃₂", "n = 1 in 8 formula units, Ti₇YLiO₁₆", "n = 2 in 8 formula units, Ti₆Y₂Li₂O₁₆"], "about": "DFT in VASP at 0 K, in small ordered cells, from structures that the learned potential PET-MAD proposed. Each functional has its own relaxations. A ferroelectric cell's permittivity is that of one frozen domain. So a dopant or strain that makes it more polar can lower it here, and yet raise it at room temperature, by bringing the Curie point nearer. No such permittivity has a check against measurements. Of the checks against measurements that bear on such cells, r²SCAN+rVV10 passed 1 and missed 3, as the members' records say. It missed the check of changes with doping and alloying. A doped cell is one arrangement in one shape of cell, either of which can decide the sign of a change. Undoped rutile TiO₂ is much too soft here. Its permittivity in r²SCAN+rVV10 is about 270 along a and 440 along c, against a measured 90 and 167 at room temperature, and 115 and 251 at 4 K (Samara and Peercy). So it probably turns polar too readily with strain or dopants. In PBEsol even the stress-free crystal distorts, by its vibration at (½, ½, ¼), which the real one doesn't."}], "members": [{"member": "n = 0", "note": "Its own record lists a doubt.", "r²SCAN+rVV10": 3.1, "PBEsol": 2.1, "LDA": 4.1}, {"member": "n = 1 in 16 formula units, Ti₁₅YLiO₃₂", "note": "By formal charges, its ions' shifts give a polarisation in µC/cm² of 4.1 in r²SCAN+rVV10, 5.2 in PBEsol and 3.5 in the LDA. Its own record lists a doubt.", "r²SCAN+rVV10": 6.8, "PBEsol": 6.0, "LDA": 6.2}, {"member": "n = 1 in 8 formula units, Ti₇YLiO₁₆", "note": "As the cell repeats, its added Y and Li atoms form endless rows of sites under 4.7 Å apart. By formal charges, its ions' shifts give a polarisation in µC/cm² of 12.6 in r²SCAN+rVV10, 14.4 in PBEsol and 10.6 in the LDA. Its own record lists a doubt.", "r²SCAN+rVV10": 18.1, "PBEsol": 18.8, "LDA": 17.4}, {"member": "n = 2 in 8 formula units, Ti₆Y₂Li₂O₁₆", "note": "As the cell repeats, its added Y and Li atoms form an endless network of sites under 4.7 Å apart. By formal charges, its ions' shifts give a polarisation in µC/cm² of 21.5 in r²SCAN+rVV10, 21.1 in PBEsol and 9.8 in the LDA. Its own record lists a doubt.", "r²SCAN+rVV10": 26.9, "PBEsol": 24.2, "LDA": 16.3}], "agreement": {"margin": 0.4, "all methods": {"on_each_member's_sign": {"agree": 4, "disagree": 0}, "on_each_pair's_order": {"agree": 5, "disagree": 1}}, "PBEsol against r²SCAN+rVV10": {"on_each_member's_sign": {"agree": 4, "disagree": 0}, "on_each_pair's_order": {"agree": 6, "disagree": 0}, "mean_difference": -0.95, "mean_absolute_difference_as_percent_of_the_mean_size": 9.5, "mean_absolute_difference_in_changes_between_members_as_percent_of_their_mean_size": 12.6}, "LDA against r²SCAN+rVV10": {"on_each_member's_sign": {"agree": 4, "disagree": 0}, "on_each_pair's_order": {"agree": 5, "disagree": 1}, "mean_difference": -2.73, "mean_absolute_difference_as_percent_of_the_mean_size": 23.5, "mean_absolute_difference_in_changes_between_members_as_percent_of_their_mean_size": 42.2}}}, {"quantity": "the permittivity between fields of ±1 MV/cm along the most polarisable axis", "methods_and_checks": [{"for": ["n = 0"], "about": "DFT in VASP at 0 K, in small ordered cells, from structures that the learned potential PET-MAD proposed. Each functional has its own relaxations. Of the checks against measurements that bear on such cells, r²SCAN+rVV10 passed none and missed 1, as the members' records say."}, {"for": ["n = 1 in 16 formula units, Ti₁₅YLiO₃₂", "n = 1 in 8 formula units, Ti₇YLiO₁₆", "n = 2 in 8 formula units, Ti₆Y₂Li₂O₁₆"], "about": "DFT in VASP at 0 K, in small ordered cells, from structures that the learned potential PET-MAD proposed. Each functional has its own relaxations. Of the checks against measurements that bear on such cells, r²SCAN+rVV10 passed none and missed 1, as the members' records say. A doped cell is one arrangement in one shape of cell, either of which can decide the sign of a change."}], "members": [{"member": "n = 0", "note": "Its own record lists a doubt.", "r²SCAN+rVV10": 304.0, "PBEsol": 415.0, "LDA": 272.0}, {"member": "n = 1 in 16 formula units, Ti₁₅YLiO₃₂", "note": "Its own record lists a doubt.", "r²SCAN+rVV10": 197.0, "PBEsol": 248.0, "LDA": 187.0}, {"member": "n = 1 in 8 formula units, Ti₇YLiO₁₆", "note": "As the cell repeats, its added Y and Li atoms form endless rows of sites under 4.7 Å apart. Its own record lists a doubt.", "r²SCAN+rVV10": 77.9, "PBEsol": 73.6, "LDA": 77.6}, {"member": "n = 2 in 8 formula units, Ti₆Y₂Li₂O₁₆", "note": "As the cell repeats, its added Y and Li atoms form an endless network of sites under 4.7 Å apart. The field switches it in the LDA. Its own record lists a doubt.", "r²SCAN+rVV10": 41.8, "PBEsol": 51.2, "LDA": 261.0}], "agreement": {"margin": 8.2, "all methods": {"on_each_member's_sign": {"agree": 4, "disagree": 0}, "on_each_pair's_order": {"agree": 4, "disagree": 2}}, "PBEsol against r²SCAN+rVV10": {"on_each_member's_sign": {"agree": 4, "disagree": 0}, "on_each_pair's_order": {"agree": 6, "disagree": 0}, "mean_difference": 41.8, "mean_absolute_difference_as_percent_of_the_mean_size": 28.3, "mean_absolute_difference_in_changes_between_members_as_percent_of_their_mean_size": 42.8}, "LDA against r²SCAN+rVV10": {"on_each_member's_sign": {"agree": 4, "disagree": 0}, "on_each_pair's_order": {"agree": 4, "disagree": 2}, "mean_difference": 44.2, "mean_absolute_difference_as_percent_of_the_mean_size": 42.1, "mean_absolute_difference_in_changes_between_members_as_percent_of_their_mean_size": 84.3}}}, {"quantity": "the gap, in eV", "methods_and_checks": [{"for": ["n = 0"], "about": "DFT in VASP at 0 K, in small ordered cells, from structures that the learned potential PET-MAD proposed. Each functional has its own relaxations, but for the hybrids and any G₀W₀, which are on the r²SCAN+rVV10 structures. Of the checks against measurements that bear on such cells, HSE06 passed 1 and missed none, as the members' records say."}, {"for": ["n = 1 in 16 formula units, Ti₁₅YLiO₃₂", "n = 1 in 8 formula units, Ti₇YLiO₁₆", "n = 2 in 8 formula units, Ti₆Y₂Li₂O₁₆"], "about": "DFT in VASP at 0 K, in small ordered cells, from structures that the learned potential PET-MAD proposed. Each functional has its own relaxations, but for the hybrids and any G₀W₀, which are on the r²SCAN+rVV10 structures. Of the checks against measurements that bear on such cells, HSE06 passed 1 and missed none, as the members' records say. A doped cell is one arrangement in one shape of cell, either of which can decide the sign of a change."}], "members": [{"member": "n = 0", "note": "Its own record lists a doubt.", "r²SCAN+rVV10": 2.21, "PBEsol": 1.87, "LDA": 1.84, "HSE06": 3.4, "dielectric-dependent hybrid": 3.0, "G₀W₀": 3.56}, {"member": "n = 1 in 16 formula units, Ti₁₅YLiO₃₂", "note": "Its own record lists a doubt.", "r²SCAN+rVV10": 2.37, "PBEsol": 2.05, "LDA": 1.95, "HSE06": 3.56, "dielectric-dependent hybrid": 3.28}, {"member": "n = 1 in 8 formula units, Ti₇YLiO₁₆", "note": "As the cell repeats, its added Y and Li atoms form endless rows of sites under 4.7 Å apart. Its own record lists a doubt.", "r²SCAN+rVV10": 2.78, "PBEsol": 2.48, "LDA": 2.31, "HSE06": 3.99, "dielectric-dependent hybrid": 3.9}, {"member": "n = 2 in 8 formula units, Ti₆Y₂Li₂O₁₆", "note": "As the cell repeats, its added Y and Li atoms form an endless network of sites under 4.7 Å apart. Its own record lists a doubt.", "r²SCAN+rVV10": 3.02, "PBEsol": 2.62, "LDA": 2.54, "HSE06": 4.26, "dielectric-dependent hybrid": 4.35}], "agreement": {"margin": 0.02, "all methods": {"on_each_member's_sign": {"agree": 4, "disagree": 0}, "on_each_pair's_order": {"agree": 6, "disagree": 0}}, "PBEsol against r²SCAN+rVV10": {"on_each_member's_sign": {"agree": 4, "disagree": 0}, "on_each_pair's_order": {"agree": 6, "disagree": 0}, "mean_difference": -0.34, "mean_absolute_difference_as_percent_of_the_mean_size": 13.1, "mean_absolute_difference_in_changes_between_members_as_percent_of_their_mean_size": 11.3}, "LDA against r²SCAN+rVV10": {"on_each_member's_sign": {"agree": 4, "disagree": 0}, "on_each_pair's_order": {"agree": 6, "disagree": 0}, "mean_difference": -0.435, "mean_absolute_difference_as_percent_of_the_mean_size": 16.8, "mean_absolute_difference_in_changes_between_members_as_percent_of_their_mean_size": 13.4}, "HSE06 against r²SCAN+rVV10": {"on_each_member's_sign": {"agree": 4, "disagree": 0}, "on_each_pair's_order": {"agree": 6, "disagree": 0}, "mean_difference": 1.21, "mean_absolute_difference_as_percent_of_the_mean_size": 46.5, "mean_absolute_difference_in_changes_between_members_as_percent_of_their_mean_size": 6.0}, "dielectric-dependent hybrid against r²SCAN+rVV10": {"on_each_member's_sign": {"agree": 4, "disagree": 0}, "on_each_pair's_order": {"agree": 6, "disagree": 0}, "mean_difference": 1.04, "mean_absolute_difference_as_percent_of_the_mean_size": 40.0, "mean_absolute_difference_in_changes_between_members_as_percent_of_their_mean_size": 64.4}}}]}